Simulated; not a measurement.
{"formula": "SrCuTeF", "space_group": "P4/nmm", "property": "point defect", "of": {"defect": "Cu vacancy"}, "method": {"name": "HSE06 supercell at one k-point, with the atoms held where r²SCAN left them after a search in PBEsol, and corrected for its size", "program": "VASP 6.6.1, with our DFT code for the band gap and the permittivities, and pydefect 0.10.1 for the correction", "known_error": "This sort of defect wasn't checked systematically, but donors' levels deeper than 0.1 eV were 0.3 eV from measured ones on average, and anion vacancies' 0.5 eV."}, "notes": ["Charges from +1 to −1 were calculated, in a supercell of 48 atoms whose images lie 9.5 Å apart. There, at one mean-value k-point, away from Γ, VASP relaxed seven defect structures with PBEsol, and then, with r²SCAN, the best at each charge that the defect held. A relaxation stops, often at its first step in the second functional, once it is predicted to gain under 4 meV more in the first or 8 meV in the second, and that gain is counted. One that runs out of steps may have up to 50 meV left. The size correction (after Kumagai and Oba) uses a static permittivity of 12.1 to 13.1 by axis.", "The remaining notes are on the crystal's structure and ground state.", "r²SCAN puts Cu's and Ag's filled d levels too high, so such a compound's gap is typically 0.6 to 1.1 eV too narrow, and can close.", "With spin–orbit coupling a gap in r²SCAN is usually too narrow, so it needn't be nearer the real one than the gap without."], "caution": "Some of these results are doubtful; see the notes after them.", "structure": {"origin_choice": 2, "cell": {"a": 4.24, "c": 9.206}, "sites": [["Sr", "2c", 0.25, 0.25, 0.3542], ["Cu", "2a", 0.75, 0.25, 0], ["Te", "2c", 0.25, 0.25, 0.8262], ["F", "2b", 0.75, 0.25, 0.5]], "relaxed_in": "r²SCAN", "starting_structure": "a calculated one from the Materials Project"}, "values": {"host_band_gap_eV": 2.54, "stable_charges": [0, -1], "transition_levels": [{"charges": "0/-1", "above_valence_band_eV": 0.08, "below_conduction_band_eV": 2.46, "kind": "shallow acceptor"}]}, "ground_state": {"method": "r²SCAN", "program": "our DFT code", "energy_above_hull_meV_per_atom": 11, "magnetic_order": "none"}, "notes_on_the_results": {"notes": ["VASP then ran HSE06 on two of the defect's structures and on the perfect cell, with the atoms held. Those are the states that were stable in r²SCAN or might become so, and the hybrid hasn't tested any other charge. The valence-band top is the perfect cell's highest level, moved by r²SCAN's step from its k-point to the true top, and the gap of 2.5 eV is HSE06's by our DFT code. These values leave out spin–orbit coupling, which narrows the ground state's gap by 0.15 eV.", "As the Fermi level rises through the gap, the defect's charge goes from 0 to −1. (0/−1) is shallow: no deeper state of its hole was found, and a hydrogen-like model with a calculated band mass of 0.93 free-electron masses binds it by roughly 0.082 eV. No positive state was found to be stable in the gap.", "Counting from the valence-band top, the study from r²SCAN's energies, in the same gap, has (0/−1) shallow, about 0.082 eV from the valence-band top by a hydrogen-like model.", "At a charge of −1, its 4 nearest Te (at first 2.66 Å away) move by under 0.05 Å on average, and its 4 nearest Cu (at first 3.00 Å away) move by under 0.05 Å on average.", "In HSE06 some of the charge is in a band at a charge of 0, so that state is left out.", "These further numbers aren't settled. A state at a charge of 0 isn't counted, since some of the charge is in a band. If it is counted, then by HSE06's own states, at 0 and −1, (0/−1) lies 0.18 eV above the valence-band top. The energy of so spread a hole depends on the cell. At its one k-point, the perfect crystal's highest filled level lies 0.09 eV below the valence-band top, and the hole gains up to 0.13 eV by exchange with itself.", "A shallow level's depth isn't the hybrid's own, since the model takes its mass and permittivity from the study in r²SCAN. HSE06 often makes so wide a gap too narrow, by a few tenths of an eV or, in the widest, by over 2 eV, so levels may lie further from one edge or both than is given, and one just inside the true gap may be missed."]}, "run_times": {"this_property": ["Our DFT code, r²SCAN single point (8 atoms, 64 k-points): 6 s on 4 vCPUs (AMD EPYC).", "Our DFT code, HSE06 single point (8 atoms, 64 k-points): 17 s on 16 vCPUs (AMD EPYC).", "Our DFT code, r²SCAN single point with band energies (8 atoms, 128 k-points, bands at 4 k-points): 9 s on 4 vCPUs (AMD EPYC).", "Our DFT code, r²SCAN DFPT Γ-point phonons, permittivity and Born charges with their ground state (8 atoms, 100 k-points, further k-points of its own for the field's response): 28 s on 16 vCPUs (AMD EPYC).", "pydefect, finite-size charge corrections, 7 runs: 2 to 3 s each on 4 vCPUs (AMD EPYC), summing to 15 s.", "Its runs, timed or not, include those on the perfect crystal, and the semilocal search for the defect's structures."]}}